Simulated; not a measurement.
{"formula": "Fe2Co3", "space_group": "C2/m", "property": "orbital make-up of the electronic states", "method": {"name": "r²SCAN, with Löwdin's projections of the states", "program": "our DFT code", "known_error": "In our tests on 61 crystals, our DFT code and VASP agreed within 0.05 eV on a centre and 1 point on a share nine times in ten, but another choice of orbitals often changes a share by 10 to 60% of itself, and typically moves a centre by 0.1 eV, or by 0.3 for an early metal's d and 0.7 for a metal's p."}, "notes": ["Our DFT code projects the states on free atoms' orbitals, made orthogonal by Löwdin's method, and our own script averages over energy, so counts and shares are approximate.", "A shell's centre is the mean energy of the middle 80% of its filled states, over all its element's atoms, and its marks are the means around their 10% and 90% points. Its count includes its share of the bonds, so a formally empty shell has one too.", "Energies are from the Fermi level, and states are counted down to −12 eV. A shell may have gaps between its marks, so its centre is a mean and needn't be a level. Weight in a distant band can pull a mark far out, and the centre too.", "Densities of states are of both spins, and are converged to about 5%, except beside narrow peaks and in dips. Those at the Fermi level are averaged over about 0.1 eV, so beside a steep edge they take in its tail.", "The rest of the states lies in shells that aren't named, such as most elements' outer s, or in no orbital, as between the atoms. Most metals' empty p shells aren't projected on, so their neighbours' counts and shares take in part of that weight.", "The remaining notes are on the crystal's structure and ground state.", "r²SCAN puts the magnetic metals Cr, Fe and Co too low in energy beside many of their compounds, so one that has been made can seem unstable, most of all where that element is among its competing phases.", "r²SCAN can give a metal moments that are too large, or that the real one lacks, and can choose the wrong order."], "caution": "The crystal's structure or ground state is in some doubt; see the notes after the results.", "structure": {"cell": {"a": 11.669, "b": 3.987, "c": 2.453, "beta": 98.22}, "sites": [["Fe", "4i", 0.398, 0, 0.6015], ["Co", "2a", 0, 0, 0], ["Co", "4i", 0.199, 0, 0.7912]], "relaxed_in": "r²SCAN", "starting_structure": "a calculated one from the Alexandria database"}, "values": {"filled_shells": {"Fe 3d": {"electrons_per_atom": 6.7, "centre_eV": -3.03, "lower_mark_eV": -5.2, "upper_mark_eV": -1.3}, "Co 3d": {"electrons_per_atom": 7.7, "centre_eV": -3.12, "lower_mark_eV": -5.2, "upper_mark_eV": -1.4}}, "states_at_the_fermi_level_per_eV_per_atom": 0.58, "mean_states_per_eV_per_atom_in_ranges_from_the_fermi_level": {"−1.5 to 0 eV": 0.62, "−0.3 to 0 eV": 0.53, "0 to 0.3 eV": 0.67, "0 to 1.5 eV": 1.01}, "shares_at_the_fermi_level_percent": {"Co 3d": 58, "Fe 3d": 25, "the rest": 17}, "states_at_the_fermi_level_per_eV_per_atom_of_its_element": {"Fe 3d": 0.37, "Co 3d": 0.57}}, "ground_state": {"method": "r²SCAN", "program": "our DFT code", "energy_above_hull_meV_per_atom": 66, "magnetic_order": "ferromagnetic"}, "notes_on_the_results": {"notes": ["Within 1.5 eV of the Fermi level the density of states, per eV and atom and averaged over about 0.1 eV, is highest (1.51) at the lower end of that range. Within 1.5 eV of the Fermi level it is lowest (0.36) at −0.70 eV.", "The remaining notes are on the crystal's structure and ground state.", "Another structure of this formula, one from Alexandria in space group I4/mmm, lies 66 meV per atom below the crystal."]}, "run_times": {"this_property": ["Our DFT code, r²SCAN single point with density of states (5 atoms, 1,500 k-points, 7,803-point k-mesh for the density of states, spin-polarised): 76 s on 16 vCPUs (AMD EPYC)."]}}